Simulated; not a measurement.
{"formula": "BiCuMg30O32", "space_group": "P4/mmm", "property": "Bader charges", "method": {"name": "r²SCAN, with Bader's analysis of the density", "program": "our DFT code", "known_error": "In our tests on over 100 crystals, our DFT code's and VASP's mean charges of an element differed by 0.01 e in the median, and by about 0.3 e at most, in perchlorates, where our DFT code's match a calculation with all the electrons."}, "notes": ["Sites are numbered by element in the order of the structure's list, and are given only where an element's atoms differ by 0.05 e or more.", "A Bader charge is not an oxidation state: in a salt it's usually smaller, and in an alloy it also counts how the atoms share the space.", "Our own script averages the atoms' charges, and gives any maximum of the density on a bond between two like atoms of a non-metal or metalloid to those atoms.", "The values leave out spin–orbit coupling.", "The remaining notes are on the crystal's structure and ground state.", "r²SCAN binds monovalent Cu in oxides too weakly against divalent Cu and the metal, by about 0.1 eV for each Cu atom in our test against measurement. So it makes Cu₂O unstable against CuO and Cu, though the real one is stable.", "r²SCAN puts Cu's and Ag's filled d levels too high, so such a compound's gap is typically 0.8 to 1.5 eV too narrow, and can close.", "With spin–orbit coupling a gap in r²SCAN is usually too narrow, so it needn't be nearer the real one than the gap without."], "caution": "The crystal's structure or ground state is in some doubt; see the notes after the results.", "values": {"mean_charges_e": {"Bi": 1.83, "Cu": 0.63, "Mg": 1.74, "O": -1.71}, "charges_of_unlike_sites_e": {"O1": -1.63, "O2": -1.7, "O3": -1.74, "O4": -1.63, "O5": -1.74, "O6": -1.69, "O7": -1.74, "O8": -1.74}, "mean_basin_volumes_Å3": {"Bi": 15.0, "Cu": 10.6, "Mg": 4.5, "O": 14.2}}, "structure": {"cell": {"a": 8.514, "c": 8.513}, "sites": [["Bi", "1a", 0, 0, 0], ["Cu", "1c", 0.5, 0.5, 0], ["Mg", "1b", 0, 0, 0.5], ["Mg", "1d", 0.5, 0.5, 0.5], ["Mg", "2e", 0, 0.5, 0.5], ["Mg", "2f", 0, 0.5, 0], ["Mg", "4j", 0.2608, 0.2608, 0], ["Mg", "4k", 0.252, 0.252, 0.5], ["Mg", "8s", 0.2586, 0, 0.2567], ["Mg", "8t", 0.2537, 0.5, 0.2488], ["O", "2g", 0, 0, 0.2672], ["O", "2h", 0.5, 0.5, 0.2642], ["O", "4i", 0, 0.5, 0.2545], ["O", "4l", 0.2658, 0, 0], ["O", "4m", 0.2516, 0, 0.5], ["O", "4n", 0.2388, 0.5, 0], ["O", "4o", 0.2483, 0.5, 0.5], ["O", "8r", 0.2493, 0.2493, 0.2492]], "relaxed_in": "r²SCAN", "starting_structure": "a calculated one from the Materials Project"}, "ground_state": {"method": "r²SCAN", "program": "our DFT code", "energy_above_hull_meV_per_atom": 70, "magnetic_order": "none"}, "notes_on_the_results": {"notes": ["The remaining notes are on the crystal's structure and ground state.", "The ground state's band edges weren't searched for again with spin–orbit coupling, so its gap with that may be too wide."]}, "run_times": {"this_property": ["Our DFT code, r²SCAN single point with Bader charges (64 atoms, 54 k-points): 14 s on 16 vCPUs (AMD EPYC)."]}}